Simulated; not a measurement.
{"formula": "MgHgZn2Se4", "space_group": "I-42m", "property": "point defect", "of": {"defect": "F on Se's site"}, "method": {"name": "r²SCAN+rVV10 supercell at one k-point, searched from several starting structures in PBEsol, corrected for its size, and set against HSE06's band edges", "program": "VASP 6.6.1, with our DFT code for the band edges and the permittivity, and pydefect 0.10.1 for the correction"}, "notes": ["Charges from +1 to −3 were calculated, in a supercell of 48 atoms whose images lie 10.9 Å apart. There, at one mean-value k-point, away from Γ, VASP relaxed 18 defect structures with PBEsol, and then, with r²SCAN+rVV10, the best at each charge that the defect held. A relaxation stops, often at its first step in the second functional, once it is predicted to gain under 4 meV more in the first or 8 meV in the second, and that gain is counted. One that runs out of steps may have up to 50 meV left. The size correction (after Kumagai and Oba) uses a static permittivity of 10.7 to 10.8 by axis.", "F₂ is taken as no richer than at 1000 K and 1 bar, and all else is at 0 K.", "Only the nearest neighbours are listed, so longer bonds may be left out.", "The remaining notes are on the crystal's structure and ground state.", "The gap in r²SCAN+rVV10 is typically 20 to 30% too narrow, by our tests.", "With spin–orbit coupling a gap in r²SCAN+rVV10 is usually too narrow, so it needn't be nearer the real one than the gap without."], "caution": "Some of these results are doubtful; see the notes after them.", "values": {"host_band_gap_eV": 1.98, "stable_charges": [1, -1], "transition_levels": [{"charges": "+1/-1", "above_valence_band_eV": 1.37, "below_conduction_band_eV": 0.61}], "formation_energy_with_fermi_level_at_valence_band_top_eV": {"+1": 0.9, "-1": 3.63}, "formation_energy_with_fermi_level_in_mid_gap_eV": 1.89, "growth_for_these_energies": {"favours_the_defect": "most", "chemical_potentials_from_elements_at_0_K_eV": {"F": -4.59, "Se": -0.51}, "in_equilibrium_with": ["the phases into which the crystal would decompose, in its place", "elemental Hg", "solid HgSe from the Materials Project", "solid MgSe from the Materials Project", "solid MgF₂ from the Materials Project"]}}, "structure": {"cell": {"a": 5.789, "c": 11.845}, "sites": [["Mg", "2a", 0, 0, 0], ["Hg", "2b", 0, 0, 0.5], ["Zn", "4d", 0, 0.5, 0.25], ["Se", "8i", 0.2421, 0.2421, 0.1352]], "relaxed_in": "r²SCAN+rVV10", "starting_structure": "a calculated one from the Alexandria database"}, "ground_state": {"method": "r²SCAN+rVV10", "program": "our DFT code", "energy_above_hull_meV_per_atom": 29, "magnetic_order": "none"}, "notes_on_the_results": {"notes": ["Aligned by the mean electrostatic potential, HSE06's valence-band top lies 0.30 eV below r²SCAN+rVV10's, and its conduction-band bottom 0.23 eV above r²SCAN+rVV10's, whose gap is 1.45 eV with the supercell's settings. These values leave out spin–orbit coupling, which narrows the ground state's gap by 0.11 eV. Unless it is said below, a deep level stays put while those edges move, so its depth changes by that edge's shift.", "The level (+1/−1) takes more than one electron at once (negative U), and there the charge 0 lies 0.31 eV higher with its electron self-trapped (and its self-interaction taken out).", "At a charge of +1, it has 1 Mg at 1.89 Å and 1 Zn at 2.04 Å, where Se had 2 Zn at 2.46 Å, 1 Mg at 2.55 Å and 1 Hg at 2.65 Å (of which 1 Hg is now 3.41 Å away and 1 Zn is now 3.76 Å away), and lies 0.8 Å off the site. At a charge of −1, it has 1 Mg at 1.88 Å, 1 Zn at 2.00 Å and 1 Hg at 2.83 Å, where Se had 2 Zn at 2.46 Å, 1 Mg at 2.55 Å and 1 Hg at 2.65 Å (of which 1 Zn is now 3.72 Å away), and lies 1.4 Å off the site, and one Hg atom has moved 1.4 Å towards the defect's site.", "These energies put the crystal 29 meV per atom above its competing phases of other formulas, which is within the functional's error, so it is taken as level with them, which narrows the chemical potentials' range or fixes them.", "The following capture's numbers are only for information, and aren't settled, since one of its two states is never stable. At a charge of 0 the defect can capture a hole from the valence-band top, which frees 1.68 eV. The atoms then move, by 13.8 amu^½ Å in mass-weighted distance, and give 0.97 eV to phonons, so the emission peaks at 0.71 eV. Of that relaxation, 0.11 eV is the correction for the cell's size, mostly for the ions' polarisation beyond it. The motion and its forces are only those within the cell. By the forces that set off that motion, the phonons' mean energy is 15 meV, and so the Huang–Rhys factor is 64. That makes the band 0.29 eV wide at half its height in the cold, and 0.53 eV at 300 K. The two states' parabolas cross 0.13 eV up, which is the classical barrier to capture without light. Any error in HSE06's gap passes into these energies. This capture is at the level (+1/0), 1.68 eV above the valence-band top and 0.30 eV below the conduction-band bottom. That isn't among the levels above, since the state at a charge of 0 misses being stable by 0.31 eV where it comes nearest. In that state the electron traps itself. 38% of its orbital is on one Hg, with 36% in all on three Se nearby. The Hg's 3 bonds to Se, of 2.57 Å, lengthen by between 0.18 and 0.26 Å. The Hg moves 0.94 Å relative to those neighbours.", "With the Fermi level at the valence-band top, the formation energy is 2.57 eV at a charge of 0, 6.77 eV at −2 and 10.11 eV at −3. By these runs those charges are never stable, and in a larger cell the defect may not keep −2 and −3."], "on_the_method": {"known_error": "Twenty donors' levels were 0.15 eV from measured ones on average, but the seven deeper than 0.1 eV were 0.4 off and the worst 1.4; formation energies were 0.5 eV off for Schottky and Frenkel pairs, nearly all in halides, and a like calculation of neutral oxygen vacancies was 0.8 eV off."}}, "run_times": {"this_property": ["Our DFT code, r²SCAN single point, 2 runs (8 atoms): 5 s (75 k-points) and 17 s (200 k-points) on 4 vCPUs (AMD EPYC).", "Our DFT code, r²SCAN single point with band energies, 2 runs (8 atoms, 75 k-points): 11 s (bands at 3 k-points) and 13 s (bands at 49 k-points) on 4 vCPUs (AMD EPYC).", "Our DFT code, HSE06 single point (8 atoms, 75 k-points): 39 s on 16 vCPUs (AMD EPYC).", "Our DFT code, r²SCAN single point with band energies (8 atoms, 5×5×5 k-mesh, bands at 4 k-points): 11 s on 4 vCPUs (AMD EPYC).", "Our DFT code, r²SCAN DFPT Γ-point phonons, permittivity and Born charges with their ground state (8 atoms, 147 k-points, further k-points of its own for the field's response): 54 s on 16 vCPUs (AMD EPYC).", "pydefect, finite-size charge corrections, 22 runs: 2 to 4 s each on 4 vCPUs (AMD EPYC), summing to 72 s.", "Its runs, timed or not, include those on the perfect crystal, and any on an element, but not those behind its hull of competing phases."]}}